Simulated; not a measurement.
{"material": "amorphous SiO₂/largely crystalline HfO₂ with an oxide layer of 50% Hg and 50% Ta", "family": "dipole layers between amorphous silica and largely crystalline hafnia", "design": {"dopant": "Hg", "codopant": "Ta", "share": 50}, "added_cations_1e14_per_cm2": {"Hg": 3.63, "Ta": 3.63}, "method": "Learned potentials made this structure. NEP89 quenched the two films, and PET-MAD relaxed them, and then, with every mass set to 25 u, melted the middle of the stack at 5000 K, held it at 3200 K for 4.5 ps, cooled it to 1400 K in 9 ps and then to 100 K, and relaxed it. r²SCAN at 500 eV (PAW, Γ point, dipole correction) then relaxed it for up to 12 steps, towards 0.12 eV/Å. Atoms tagged 0 stayed where the potentials put them, and those tagged 2 moved as one body. The undoped stacks' and crystalline oxides' values were calculated beforehand in the DFT code, with the same PAW files. A threshold shift is the vacuum step of a blank, which is the same stack with a layer of HfO₂, less this stack's.", "check_against_measurements": "This method missed its check: for six elements, differences between mean shifts were 0.32 V off, where 0.25 was allowed and predicting no change gives 0.44. That supports a large change's direction, and not its size. The other quantities are unchecked. No measured shift was compared for Hg.", "limits": "There is no silicon channel, gate metal or fixed charge, and the layer was put at the interface by hand. The potentials have no explicit long-range electrostatics. PET-MAD's energies favour large dipoles more than r²SCAN's do, so it probably exaggerates differences between layers. The slab's free faces can set its gap. The melt's height is fixed by an assumed volume for each oxide, which the added thickness mostly repeats.", "note": "This is one small glass. Its step scatters from glass to glass by 0.6 to 1.2 V, depending on the layer, so only the mean of many is a prediction. A state's shares are as the DFT code divides it among the atoms, and another division would give other shares.", "zero_of_the_shifts": "The blank only adds HfO₂ to HfO₂, which should shift nothing, yet its vacuum step lies 0.26 ± 0.05 V from that of the stack with no layer, for an unknown cause. So the zero of these shifts is unsure by about that much, and those from the blank were mostly more negative than the measured ones.", "r2SCAN": {"vacuum_step_hafnia_less_silica_eV": -1.708, "slab_gap_eV": 3.231, "highest_filled_state_shares": {"Si": 0.0, "O": 0.89, "Hf": 0.04, "Hg": 0.07, "Ta": 0.0}, "lowest_empty_state_shares": {"Si": 0.02, "O": 0.51, "Hf": 0.03, "Hg": 0.39, "Ta": 0.04}, "threshold_shift_V": -0.693, "largest_force_left_eV_per_angstrom": 0.68, "dopants": {"Hg": {"effective_coordination_number": 2.08, "oxygen_bond_angstrom": 2.019, "share_of_its_oxygens_on_Si": 0.43, "share_of_its_oxygens_on_Hf": 0.29}, "Ta": {"effective_coordination_number": 4.8, "oxygen_bond_angstrom": 1.922, "share_of_its_oxygens_on_Si": 0.24, "share_of_its_oxygens_on_Hf": 0.53}}, "Si_O_Si_bridges": 44, "oxygens_on_one_Si": 8, "O_O_bonds": 0}, "structure_from_the_learned_potentials": {"cell_angstrom": [10.5, 10.5, 29.0], "elements": "Si O O O O O Si Si Si O O Si O O O O Si O Si O O Si Si O O O Si O O Si O O Si Si O Si O Si O O Si Si Si O O O O O Si O O O O O O O O O Si O O O Si O Si O Si O O O Si O Hf Hf Hf O O O O O O O O O O O O Hf Hf Hf O O Hf Hf Hf O Hf Hf O Hf Hf O O O O O Hf O O O Hf Hf O Hf O O O Hf O Hf O O O O O O O O Hf O O O O O O Hf Hf Hf O Hf O O O O O Hg O O Hg O Ta Ta Ta Hg O Hg O Ta O O O O O O O O", "tags": "1110001011101001010110000001010001111000110010010101001010110110100101012222112221122111111211222121212111221111211122122111122222122121222111221111111111111111111111", "positions_angstrom": [[8.166, 6.181, 10.759], [8.81, 5.124, 9.704], [4.791, 9.81, 9.884], [1.648, 9.165, 5.431], [3.771, 7.743, 5.053], [7.476, 1.032, 5.694], [1.503, 2.685, 13.047], [8.667, 5.42, 8.107], [4.427, 9.39, 13.456], [1.112, 1.206, 12.385], [6.1, 3.764, 10.809], [5.131, 8.196, 5.84], [10.051, 9.569, 11.518], [7.151, 5.95, 7.987], [3.136, 3.356, 6.996], [10.379, 7.69, 13.48], [9.757, 3.975, 6.084], [8.09, 8.446, 12.469], [4.71, 3.02, 6.968], [3.756, 2.584, 10.666], [2.086, 4.212, 9.244], [0.182, 9.459, 6.047], [2.316, 7.725, 5.749], [6.136, 0.165, 7.716], [9.752, 8.157, 5.709], [8.655, 4.036, 7.273], [6.038, 0.501, 6.156], [2.107, 9.917, 10.611], [9.465, 2.635, 5.279], [2.842, 3.953, 10.677], [4.958, 1.707, 6.03], [1.26, 6.576, 5.33], [10.224, 6.617, 5.894], [3.518, 9.075, 10.571], [5.686, 5.077, 13.062], [5.281, 2.593, 10.079], [8.219, 2.107, 13.891], [5.891, 5.716, 6.998], [1.317, 1.88, 8.298], [0.708, 3.971, 6.802], [6.204, 10.442, 9.374], [5.495, 5.143, 11.457], [0.189, 0.71, 8.456], [9.818, 6.382, 7.466], [7.547, 9.738, 10.037], [0.458, 9.828, 7.622], [9.933, 0.17, 5.331], [6.224, 1.315, 10.239], [9.016, 1.282, 6.047], [1.695, 3.751, 11.803], [6.062, 6.858, 5.824], [10.45, 0.826, 10.008], [9.345, 1.273, 7.668], [4.539, 5.926, 7.89], [3.424, 7.705, 9.692], [2.402, 7.455, 7.359], [8.823, 7.565, 10.204], [9.585, 5.311, 5.156], [0.754, 0.128, 11.226], [3.918, 5.17, 10.979], [4.741, 8.423, 7.41], [3.78, 8.708, 12.126], [8.856, 7.246, 13.271], [5.104, 2.772, 8.512], [8.622, 8.958, 11.011], [5.697, 9.625, 5.333], [1.774, 3.389, 7.867], [8.683, 5.921, 12.302], [5.662, 4.224, 6.398], [2.911, 2.696, 13.86], [3.788, 7.325, 8.166], [6.009, 9.335, 13.422], [4.369, 4.451, 23.507], [7.869, 9.704, 23.526], [6.119, 1.787, 22.411], [7.869, 0.672, 22.133], [4.435, 7.269, 18.335], [2.674, 9.851, 19.826], [6.121, 8.409, 23.895], [4.37, 3.198, 21.922], [7.873, 8.453, 21.94], [6.008, 9.815, 19.663], [2.578, 2.171, 20.209], [6.117, 5.598, 23.94], [6.116, 0.352, 23.947], [4.452, 1.704, 18.396], [0.855, 10.203, 18.115], [0.416, 3.266, 16.16], [4.404, 8.623, 19.845], [9.88, 5.919, 18.532], [6.151, 7.35, 20.333], [4.369, 0.671, 22.125], [2.612, 6.201, 18.486], [0.688, 3.216, 19.835], [4.369, 9.705, 23.522], [0.869, 0.672, 22.126], [0.869, 4.452, 23.513], [7.878, 2.828, 19.789], [4.372, 8.45, 21.939], [6.024, 0.471, 17.903], [7.868, 4.451, 23.511], [7.618, 9.53, 17.828], [2.619, 0.355, 23.943], [2.685, 1.188, 16.291], [9.338, 9.33, 16.066], [9.805, 1.675, 16.447], [2.621, 7.041, 22.42], [9.616, 3.159, 23.886], [9.682, 1.909, 20.3], [1.123, 5.076, 19.292], [4.516, 3.131, 19.813], [0.81, 8.805, 19.731], [9.622, 8.411, 23.896], [7.78, 8.472, 19.756], [4.787, 3.455, 15.471], [9.458, 9.697, 19.634], [7.87, 5.926, 22.127], [9.618, 1.79, 22.415], [5.571, 0.9, 15.982], [9.621, 7.042, 22.421], [2.621, 5.6, 23.94], [7.742, 1.538, 18.229], [5.259, 6.149, 15.986], [9.511, 7.206, 20.248], [6.128, 1.948, 20.387], [2.62, 3.159, 23.878], [0.865, 3.199, 21.929], [9.62, 0.354, 23.947], [2.619, 1.788, 22.409], [7.869, 3.199, 21.926], [2.899, 6.727, 16.442], [9.619, 5.599, 23.941], [0.871, 5.924, 22.126], [2.638, 7.286, 20.239], [0.87, 8.45, 21.939], [9.426, 0.206, 17.633], [0.869, 9.706, 23.522], [6.12, 7.042, 22.419], [6.118, 3.157, 23.88], [2.517, 0.861, 18.345], [6.371, 4.135, 19.254], [0.823, 7.41, 18.268], [4.371, 5.924, 22.122], [2.619, 8.412, 23.893], [1.19, 2.45, 18.083], [1.478, 6.62, 13.576], [4.147, 9.637, 17.609], [3.143, 5.601, 13.731], [6.06, 5.239, 17.63], [3.986, 0.433, 13.669], [3.685, 5.015, 15.382], [7.987, 8.112, 16.313], [4.366, 8.074, 16.466], [7.136, 0.47, 13.632], [3.725, 4.61, 18.82], [7.029, 3.639, 13.532], [3.769, 8.586, 14.738], [4.009, 1.665, 15.131], [9.268, 4.273, 19.5], [8.197, 7.072, 17.914], [9.969, 4.857, 16.832], [8.19, 7.043, 14.753], [0.451, 3.221, 14.149], [6.175, 8.542, 16.074], [2.251, 4.276, 16.275], [6.523, 6.253, 10.812]]}, "structure_after_r2SCAN": {"cell_angstrom": [10.5, 10.5, 29.0], "elements": "Si O O O O O Si Si Si O O Si O O O O Si O Si O O Si Si O O O Si O O Si O O Si Si O Si O Si O O Si Si Si O O O O O Si O O O O O O O O O Si O O O Si O Si O Si O O O Si O Hf Hf Hf O O O O O O O O O O O O Hf Hf Hf O O Hf Hf Hf O Hf Hf O Hf Hf O O O O O Hf O O O Hf Hf O Hf O O O Hf O Hf O O O O O O O O Hf O O O O O O Hf Hf Hf O Hf O O O O O Hg O O Hg O Ta Ta Ta Hg O Hg O Ta O O O O O O O O", "tags": "1110001011101001010110000001010001111000110010010101001010110110100101012222112221122111111211222121212111221111211122122111122222122121222111221111111111111111111111", "positions_angstrom": [[7.92, 6.03, 10.687], [8.718, 5.022, 9.693], [4.622, 9.86, 9.776], [1.648, 9.165, 5.431], [3.771, 7.743, 5.053], [7.476, 1.032, 5.694], [1.116, 2.398, 12.957], [8.667, 5.42, 8.107], [4.383, 9.256, 13.602], [0.924, 0.852, 12.439], [5.901, 3.633, 10.966], [5.131, 8.196, 5.84], [9.847, 9.331, 11.456], [7.151, 5.95, 7.987], [3.136, 3.356, 6.996], [9.78, 7.595, 13.713], [9.757, 3.975, 6.084], [7.67, 8.363, 12.359], [4.71, 3.02, 6.968], [3.611, 2.437, 10.579], [1.98, 4.195, 9.253], [0.182, 9.459, 6.047], [2.316, 7.725, 5.749], [6.136, 0.165, 7.716], [9.752, 8.157, 5.709], [8.655, 4.036, 7.273], [6.038, 0.501, 6.156], [2.045, 9.568, 10.828], [9.465, 2.635, 5.279], [2.651, 3.768, 10.68], [4.958, 1.707, 6.03], [1.26, 6.576, 5.33], [10.224, 6.617, 5.894], [3.571, 8.969, 10.635], [5.356, 5.133, 13.076], [5.169, 2.511, 10.086], [7.726, 2.396, 14.683], [5.891, 5.716, 6.998], [1.317, 1.88, 8.298], [0.708, 3.971, 6.802], [6.095, 10.417, 9.344], [5.256, 5.046, 11.474], [0.189, 0.71, 8.456], [9.818, 6.382, 7.466], [7.414, 9.662, 9.961], [0.458, 9.828, 7.622], [9.933, 0.17, 5.331], [6.144, 1.259, 10.248], [9.016, 1.282, 6.047], [1.431, 3.381, 11.682], [6.062, 6.858, 5.824], [10.516, 0.637, 10.013], [9.345, 1.273, 7.668], [4.539, 5.926, 7.89], [3.494, 7.622, 9.722], [2.402, 7.455, 7.359], [8.556, 7.428, 10.144], [9.585, 5.311, 5.156], [0.642, -0.196, 11.241], [3.675, 4.999, 11.039], [4.741, 8.423, 7.41], [4.188, 8.674, 12.097], [8.32, 7.144, 13.237], [5.104, 2.772, 8.512], [8.38, 8.814, 10.955], [5.697, 9.625, 5.333], [1.774, 3.389, 7.867], [8.372, 5.821, 12.252], [5.662, 4.224, 6.398], [2.425, 2.552, 13.953], [3.788, 7.325, 8.166], [5.92, 9.212, 14.171], [3.384, 3.739, 23.272], [6.885, 8.992, 23.29], [5.134, 1.075, 22.176], [6.884, -0.04, 21.898], [3.353, 6.625, 18.089], [1.726, 9.235, 19.679], [5.136, 7.697, 23.66], [3.386, 2.486, 21.688], [6.888, 7.741, 21.705], [5.018, 9.097, 19.62], [1.589, 1.519, 19.976], [5.132, 4.887, 23.705], [5.131, -0.359, 23.712], [3.461, 1.171, 18.18], [-0.08, 9.588, 17.992], [-0.69, 2.695, 15.855], [3.357, 7.923, 19.621], [8.9, 5.324, 18.317], [5.187, 6.618, 20.081], [3.384, -0.041, 21.89], [1.579, 5.522, 18.086], [-0.252, 2.584, 19.576], [3.384, 8.994, 23.287], [-0.116, -0.04, 21.891], [-0.116, 3.741, 23.278], [6.935, 2.311, 19.608], [3.387, 7.739, 21.704], [5.141, -0.036, 18.132], [6.883, 3.739, 23.276], [6.661, 9.015, 17.772], [1.634, -0.357, 23.708], [1.911, 0.58, 16.052], [8.41, 8.91, 16.031], [8.975, 0.968, 16.283], [1.636, 6.329, 22.185], [8.631, 2.447, 23.651], [8.722, 1.266, 20.04], [0.141, 4.448, 19.026], [3.513, 2.559, 19.602], [-0.081, 8.147, 19.549], [8.637, 7.7, 23.661], [6.807, 7.778, 19.558], [4.02, 2.988, 15.74], [8.528, 8.991, 19.524], [6.885, 5.215, 21.892], [8.634, 1.078, 22.18], [4.871, 0.339, 16.136], [8.636, 6.33, 22.186], [1.636, 4.888, 23.705], [6.868, 1.018, 18.083], [4.13, 5.54, 15.845], [8.501, 6.486, 20.047], [5.165, 1.239, 20.09], [1.636, 2.448, 23.643], [-0.12, 2.487, 21.694], [8.636, -0.357, 23.712], [1.634, 1.076, 22.174], [6.884, 2.488, 21.69], [1.814, 6.375, 16.084], [8.634, 4.888, 23.706], [-0.114, 5.212, 21.892], [1.62, 6.632, 20.003], [-0.115, 7.738, 21.704], [8.491, -0.352, 17.651], [-0.116, 8.994, 23.286], [5.135, 6.33, 22.184], [5.133, 2.445, 23.645], [1.573, 0.234, 18.096], [5.376, 3.532, 19.085], [-0.15, 6.786, 18.038], [3.386, 5.212, 21.887], [1.634, 7.7, 23.658], [0.25, 1.877, 17.794], [0.808, 6.401, 13.52], [3.111, 9.044, 17.505], [2.393, 5.24, 13.554], [5.033, 4.707, 17.485], [3.866, 0.306, 13.636], [2.671, 4.349, 15.163], [7.035, 7.686, 16.149], [3.325, 7.565, 16.259], [6.912, 0.529, 14.459], [2.722, 4.036, 18.699], [6.619, 3.828, 13.914], [3.33, 8.42, 14.556], [3.452, 1.203, 15.273], [8.322, 3.676, 19.315], [7.306, 6.542, 17.662], [8.925, 4.265, 16.62], [7.432, 6.74, 14.544], [-0.107, 2.838, 13.909], [5.196, 7.722, 16.234], [1.228, 3.915, 16.238], [6.277, 6.086, 10.718]]}, "run_times": ["melt and quench of 2 cells with the learned potential PET-MAD, 64 runs (166 atoms): 2,967 to 5,848 s each on 4 vCPUs (AMD EPYC, Intel Xeon).", "r²SCAN relaxation, 120 runs (166 atoms): 178 to 1,209 s each on 16 vCPUs (AMD EPYC, Intel Xeon).", "HSE06 single point, 3 runs (166 atoms): 631 to 930 s each on 16 vCPUs (AMD EPYC, Intel Xeon)."]}